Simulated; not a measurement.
{"formula": "LiYb2IrO6", "space_group": "P2_1/c", "property": "magnetic ordering temperature, exchange couplings and magnons", "method": {"name": "r²SCAN fit to collinear orders' energies, with a classical Monte Carlo", "program": "The DFT code and UppASD 6.0.2", "known_error": "On insulators in our tests, it came within a quarter of the measured ordering temperature for 8 of 17, and was mostly too high."}, "notes": ["These values belong to the calculated collinear order, which may well not be the real one, and another order would have others.", "The couplings are from the energies of collinear orders, with the relaxed crystal held. 24 runs were made, in cells of up to 40 atoms. The k-meshes have 45 to 90 points.", "The Curie–Weiss temperature is much rougher than an ordering temperature, and can have the wrong sign where couplings compete.", "The remaining notes are on the crystal's structure and ground state.", "r²SCAN binds trivalent Yb too weakly, by about 0.6 eV for each Yb atom beyond its usual error, and divalent YbCl₂ by 0.4, in our tests against measurement. It also puts Yb's filled 4f levels too high, which narrows the gap of a compound of divalent Yb or closes it.", "Beside the open 4f shell of trivalent Ce, Eu or Yb, the gap in r²SCAN usually opens at the 4f levels, and was 4 to 8 times too narrow in our tests on five oxides.", "The magnetic orders were compared without spin–orbit coupling, which is strong on Ir, and can change which is lowest.", "r²SCAN can choose the wrong magnetic order, or give one to a crystal that really has none."], "caution": "Some of these results are doubtful; see the notes after them.", "structure": {"cell": {"a": 5.237, "b": 5.604, "c": 9.04, "beta": 123.7}, "sites": [["Li", "2a", 0, 0, 0], ["Yb", "4e", 0.2207, 0.0822, 0.7461], ["Ir", "2d", 0.5, 0, 0.5], ["O", "4e", 0.136, 0.1842, 0.4432], ["O", "4e", 0.2617, 0.7078, 0.4335], ["O", "4e", 0.3776, 0.0434, 0.2535]], "relaxed_in": "r²SCAN", "starting_structure": "a guess, made by putting other elements into another crystal's structure, and relaxing or resizing it with learned potentials"}, "values": {"neel_temperature_K": null}, "ground_state": {"method": "r²SCAN", "program": "dft", "energy_above_hull_meV_per_atom": 23, "magnetic_order": "antiferromagnetic", "kind_of_order_is_decided_in_this_method": false}, "notes_on_the_results": {"notes": ["Because of the f moments of Yb, none of the figures below is given as a value.", "They are fitted to E = −Σ J e·e over pairs of unit vectors, so a positive J favours parallel spins. There are 16 couplings, out to 5.6 Å, which take in those of longer bonds. Of the couplings, 8 are too small to tell from none, and taken as none. The fit misses the energies by 0.85 meV per spin, where those energies span 36 meV per spin. So large a misfit could hide weak couplings that matter, so the results are rough. The spins are Yb 0.9 and Ir 2.1 μB, by the orders' net moments. Spin–orbit coupling is left out, and the functional describes the f moments of Yb badly, so what follows may be far from the truth.", "The chief couplings in meV, each with the first atom's number of such neighbours and how their spins lie: Yb–Ir +16.1 (1 at 3.03 Å, parallel), +6.3 (1 at 3.18 Å, half opposed), +5.4 (1 at 3.30 Å, half opposed), −2.1 (1 at 3.79 Å, opposed); Yb–Yb −1.4 (1 at 3.95 Å, opposed), −2.2 (2 at 5.60 Å, opposed); Ir–Ir −3.9 (4 at 5.32 Å, half opposed), +1.4 (4 at 5.43 Å, half opposed).", "All of one atom's couplings add up to: Yb +24.1, Ir +36.5 meV. In such a sum each counts as positive where it favours this order. In the model, parallel spins lie 0.59 meV per spin above this order, with the structure held.", "Cooled in UppASD, the model ends in a spiral or canted state, 2.3 meV per spin below this order. That gain is 14.2% of the cooled state's energy. In that state the Yb–Ir pairs at 3.18 Å that are opposed in this order have a mean cosine of +0.52, and the Yb–Ir pairs at 3.30 Å that are opposed in this order have a mean cosine of +0.67.", "In a classical Monte Carlo (UppASD) the cooled state orders at 40 K, against 131 K in mean field. That state isn't the collinear order that was calculated. The Curie–Weiss temperature is +93 K for these classical spins.", "With the same couplings, quantum spins that all had one S would have mean-field and Curie–Weiss temperatures (S + 1)/S times as large as these classical ones. But the model's moments differ in size, and if the real spins do too, no such factor holds.", "The remaining notes are on the crystal's structure and ground state.", "The magnetic order is undecided, since the lowest states are too close to rank with confidence.", "The ground state's band edges weren't searched for again with spin–orbit coupling, so its gap with that may be too wide."]}, "run_times": {"this_property": ["r²SCAN single point, 24 runs (spin-polarised): from 9 s (20 atoms, 90 k-points) to 36 s (40 atoms, 48 k-points) on 16 vCPUs (AMD EPYC), summing to 7.8 min.", "UppASD, classical Heisenberg Monte Carlo temperature scan with the model's ground state (12 spins and 60 couplings per cell, supercells of some thousands of spins): 54 s on 16 vCPUs (AMD EPYC).", "Together these used 2.3 vCPU-hours."]}}